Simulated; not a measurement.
{"formula": "InNb3O9", "space_group": "P2_1", "property": "second-order optical susceptibility", "method": {"name": "r²SCAN perturbation theory to third order, for the electrons at low frequency with the ions held", "program": "The DFT code, with our own scripts for the figures over directions", "known_error": "In our tests on 17 crystals with gaps over 1.5 eV in r²SCAN, a main entry was typically 15% from the one measured with infrared light and at worst 3 times it, in NaNO₂, and small entries were far rougher."}, "notes": ["The response has local fields but no excitons, and keeps r²SCAN's own gap, which is about 3.5 eV on its k-mesh, though a mesh can miss the band edges.", "d is half of χ⁽²⁾, in Voigt's notation with x along a, y along b and z normal to both. Symmetry, and Kleinman's at low frequency, gives the entries that aren't listed, and all change sign in the inverted crystal.", "A powder's d is Kurtz and Perry's root mean square over orientations, which ignores phase matching. The largest d is a size, without its sign.", "Miller's ratio is the powder's d over the cube of the mean linear susceptibility.", "The remaining notes are on the crystal's structure and ground state.", "In a wide-gap oxide of Ti, V, Nb, Ta, Mo or W, the gap in r²SCAN is typically 0 to 15% below the measured edge of absorption, by our tests."], "values": {"powder_d_pm_per_V": 3.02, "largest_d_with_pump_and_harmonic_polarised_alike_pm_per_V": 5.13, "light_polarised_for_that_d": "along b", "d_pm_per_V": {"d22": 5.12, "d23": 1.9, "d14": 1.29, "d16": 0.45}, "refractive_indices_for_light_polarised": {"along b": 2.294, "at θ = 64° from z and φ = 0° from x": 2.337, "at θ = 26° from z and φ = 180° from x": 2.346}, "miller_ratio_pm_per_V": 0.035}, "structure": {"cell": {"a": 5.095, "b": 7.496, "c": 8.265, "beta": 91.67}, "sites": [["In", "2a", 0.0255, 0, 0.4447], ["Nb", "2a", 0.0096, 0.1989, 0], ["Nb", "2a", 0.4703, 0.7595, 0.6941], ["Nb", "2a", 0.482, 0.243, 0.7011], ["O", "2a", 0.1183, 0.9743, 0.9759], ["O", "2a", 0.1535, 0.6569, 0.7815], ["O", "2a", 0.1513, 0.2956, 0.7919], ["O", "2a", 0.248, 0.2903, 0.4734], ["O", "2a", 0.2661, 0.6808, 0.4715], ["O", "2a", 0.3224, 0.2919, 0.1246], ["O", "2a", 0.3306, 0.6679, 0.1184], ["O", "2a", 0.3201, 0.988, 0.6512], ["O", "2a", 0.3877, 0.9856, 0.3156]], "relaxed_in": "r²SCAN", "starting_structure": "a calculated one from the Alexandria database"}, "ground_state": {"method": "r²SCAN", "program": "dft", "energy_above_hull_meV_per_atom": 58, "magnetic_order": "none"}, "run_times": {"this_property": ["r²SCAN DFPT Raman tensors and χ⁽²⁾ with their ground state (26 atoms, 18 k-points, 60-point k-mesh for the density and further k-points of its own for the field's response): 3.3 min on 16 vCPUs (AMD EPYC)."]}}